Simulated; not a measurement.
{"formula": "YAgSi", "space_group": "P-62m", "property": "optical response and colour of a metal", "method": {"name": "r²SCAN", "program": "dft", "known_error": "In our tests on 21 metals, its reflectance near 633 nm missed the measured one by 4 percentage points in the median, but by 19 to 28 in copper, TiN and AuAl₂, and in an earlier test by 38 in VN."}, "notes": ["The spectrum is that of independent particles, without local fields or spin–orbit coupling. The free electrons' damping isn't calculated, but taken as 0.1 eV. The transitions between bands are smeared by 0.1 eV, and their lifetimes, which would smooth peaks and dips, are left out.", "A reflectance is a flat surface's at normal incidence, and the colour is that of its mirror reflection in daylight. They and ε are means over polarisations. The film is free-standing and has that mean ε, and the sunlight is AM1.5G. The sphere is far smaller than the wavelength, and a value for a range is a mean over photon energy. The dip is the lowest clear local minimum from 390 to 750 nm, and its place is only rough.", "r²SCAN puts the filled d bands of Ag too high, so any transitions from them begin too low, in a true metal by some tenths of an eV."], "caution": "Some of these results are doubtful; see the notes after them.", "values": {"unscreened_plasma_energy_of_free_electrons_eV": null, "polarisation_of_plasmon_and_onset": "none, as they are those of the mean ε", "lowest_plasmon_eV": null, "interband_onset_eV": null, "reflectance_percent": {"450 nm": 48, "550 nm": 47, "633 nm": 46, "650 nm": 47}, "permittivity_at_633_nm": {"ε1": 8.4, "ε2": 17}, "dip_in_reflectance": {"wavelength_nm": 580, "reflectance_percent": 46}, "interband_ε2": {"0.5 eV": 22, "0.75 eV": 14, "1 eV": 19, "1.25 eV": 24, "1.5 eV": 21, "2 eV": 17, "3 eV": 19, "5 eV": 7.3}, "colour_CIELAB": {"L*": 74, "a*": 0, "b*": -2, "C*": 2}, "sunlight_absorbed_by_an_opaque_piece_percent": 51, "daylight_through_a_10_nm_film_percent": 25, "width_of_hyperbolic_range_eV": 0.0, "absorption_of_a_small_sphere_in_water_um2_per_um3": {"400 to 700 nm": 11, "700 to 1350 nm": 4.0}, "mean_interband_ε2_from_800_to_2500_nm": 20}, "structure": {"cell": {"a": 7.042, "c": 4.19}, "sites": [["Y", "3f", 0.4173, 0, 0], ["Ag", "3g", 0.7504, 0, 0.5], ["Si", "1a", 0, 0, 0], ["Si", "2d", "1/3", "2/3", 0.5]], "relaxed_in": "r²SCAN", "starting_structure": "a calculated one from the Materials Project"}, "ground_state": {"method": "r²SCAN", "program": "dft", "energy_above_hull_meV_per_atom": 0, "magnetic_order": "none"}, "notes_on_the_results": {"notes": ["In this method it is a semimetal, whose few free carriers depend on how the Fermi level is smeared. Their plasma energy comes out about 1.3 eV (1.0 across c and 1.8 along c), which is too rough to count as a value, and the plasmon gets none either.", "Up to 8 eV, the mean ε₂ of the transitions between bands has local peaks of 24 at 1.2 eV and 20 at 2.9 eV. It is already over 1 at 0.3 eV, the lowest energy that is looked at, so no onset is given.", "At 633 nm, depending on the polarisation, it reflects 47% across c and 45% along c, a contrast of 3 points by the unrounded values.", "The absorption of a small sphere of it in water has no strong, clear peak between 0.5 and 5 eV, but rises to 70 μm² per μm³ by 5 eV. The sphere's plasmon needs ε₁ near −3.5 and a small ε₂.", "From 2.99 eV to 4.12 eV, ε₁ is negative for one polarisation and positive for another, and that is the widest of several such stretches. But to count as hyperbolic it has to be larger in size than ε₂ in both, and no such range is 0.05 eV wide. Within that stretch it comes nearest at 3.10 eV, where ε is −2.5 + 20i across c and 1.7 + 14i along c."]}, "run_times": {"this_property": ["r²SCAN single point with independent-particle optics (9 atoms, 396 k-points, 67 empty bands): 13 min on 4 vCPUs (AMD EPYC)."]}}